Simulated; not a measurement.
{"formula": "BaSr2", "space_group": "Pnma", "property": "electric field gradients and quadrupole couplings", "method": {"name": "r²SCAN", "program": "dft", "known_error": "In our tests on 74 crystals, none a known magnet or with a U, 83 quadrupole couplings lay typically 10% from the measured ones, but small ones can be far off, and in four salts with nearly degenerate d orbitals Fe's Mössbauer splittings were mostly 1.6 to 3 times too large."}, "caution": "Some of these results are doubtful; see the notes after them.", "structure": {"cell": {"a": 10.388, "b": 4.591, "c": 15.155}, "sites": [["Ba", "4c", 0.1534, 0.25, 0.0741], ["Sr", "4c", 0.1324, 0.25, 0.776], ["Sr", "4c", 0.0835, 0.25, 0.4]], "relaxed_in": "r²SCAN", "starting_structure": "a calculated one from the Open Quantum Materials Database"}, "values": {"sites": null}, "ground_state": {"method": "r²SCAN", "program": "dft", "energy_above_hull_meV_per_atom": 0, "magnetic_order": "ferromagnetic", "kind_of_order_is_decided_in_this_method": false}, "notes_on_the_results": {"notes": ["The run for the nuclei lost most of the crystal's weak moments, so its values aren't those of the magnetic state.", "The gradients are for atoms at rest. Vzz is the tensor's principal value of largest size, in 10²¹ V/m², and η its asymmetry. C_Q is the size of eQVzz/h, for ¹³⁷Ba, which has spin 3/2 and Q = +236 mb (Stone, IAEA, INDC(NDS)-0833, 2021). A site's number counts its element's sites in the structure's order. None is given as a value, since a gradient at Ba didn't settle.", "The gradient at Ba didn't settle, since its Vzz of about −1.81 changes by 0.77 on a coarser mesh of k-points.", "Vzz at other sites: Sr1 +0.52, Sr2 +0.56. Vzz at Sr is unsure, since it changes much with the k-points.", "At another element's site that isn't called unsure, a coarser mesh of k-points may change the gradient by up to a quarter, or by 0.04 × 10²¹ V/m² where it is small.", "The remaining notes are on the crystal's structure and ground state.", "The crystal's relaxation moved far from the starting structure.", "The magnetic order is undecided, since a rougher run with opposed spins, which are slight within the atomic spheres, ended near or below parallel spins and wasn't followed up. DFT often gives a metal weak moments that the real one lacks, so this one's may not be real."]}, "run_times": {"this_property": ["r²SCAN single point with electric field gradients, 2 runs (12 atoms, spin-polarised): 4.0 min (252 k-points) and 6.8 min (144 k-points) on 16 vCPUs (AMD EPYC)."]}}